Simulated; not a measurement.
{"formula": "Mn3O2(BO3)", "space_group": "Pbam", "property": "orbital make-up of the electronic states", "method": {"name": "r²SCAN+U (U = 1.7 eV on Mn), with Löwdin's projections of the states", "program": "our DFT code", "known_error": "In our tests on eleven compounds of Cr to Ni, VASP's U, which acts on other orbitals than our DFT code's, gave the d states 1 to 9 points more of the valence edge, in one made the lowest empty state another band's, and moved the d states' centre up by up to 0.4 eV and the anion's p down by up to 0.6 in the five where those were compared, while another choice of orbitals often changes a share by 10 to 60% of itself."}, "notes": ["Our DFT code projects the states on free atoms' orbitals, made orthogonal by Löwdin's method, and our own script averages over energy, so counts and shares are approximate.", "A shell's centre is the mean energy of the middle 80% of its filled states, over all its element's atoms, and its marks are the means around their 10% and 90% points. Its count includes its share of the bonds, so a formally empty shell has one too.", "What a shell has below the lowest energy that is counted, as in the 2s bands of N, O and F, is left out, so its count can be short.", "Energies are from the valence-band top, and states are counted down to −12 eV. A shell may have gaps between its marks, so its centre is a mean and needn't be a level. Weight in a distant band can pull a mark far out, and the centre too.", "The U lowers the filled states of the shell that it acts on and raises the empty ones, so these figures depend on its size.", "The shares of the highest filled and the lowest empty state are means over any states that are degenerate with them. Those within 0.3 eV can differ, since a flatter band nearby can outweigh that state.", "The rest of the states lies in shells that aren't named, such as most elements' outer s, or in no orbital, as between the atoms. Most metals' empty p shells aren't projected on, so their neighbours' counts and shares take in part of that weight.", "The remaining notes are on the crystal's structure and ground state.", "In our tests on oxides of divalent Mn or Ni, the gap in r²SCAN with a U was mostly too narrow, by up to 1.8 eV.", "r²SCAN+U can choose the wrong magnetic order, or give one to a crystal that really has none."], "caution": "The crystal's structure or ground state is in some doubt; see the notes after the results.", "values": {"filled_shells": {"Mn 3d": {"electrons_per_atom": 5.1, "centre_eV": -3.19, "lower_mark_eV": -6.0, "upper_mark_eV": -0.7}, "B 2p": {"electrons_per_atom": 1.0, "centre_eV": -6.0, "lower_mark_eV": -7.1, "upper_mark_eV": -3.2}, "O 2p": {"electrons_per_atom": 5.1, "centre_eV": -4.42, "lower_mark_eV": -7.1, "upper_mark_eV": -1.6}}, "shares_within_0.3_eV_of_the_valence_band_top_percent": {"Mn 3d": 53, "O 2p": 43, "B 2p": 1, "the rest": 3}, "shares_within_0.3_eV_of_the_conduction_band_bottom_percent": {"Mn 3d": 53, "O 2p": 40, "the rest": 6}, "shares_of_the_highest_filled_state_percent": {"Mn 3d": 53, "O 2p": 44, "B 2p": 1, "the rest": 2}, "shares_of_the_lowest_empty_state_percent": {"Mn 3d": 55, "O 2p": 38, "the rest": 7}}, "structure": {"cell": {"a": 9.496, "b": 12.916, "c": 3.029}, "sites": [["Mn", "2a", 0, 0, 0], ["Mn", "2d", 0, 0.5, 0.5], ["Mn", "4g", 0.2446, 0.386, 0], ["Mn", "4h", 0.0037, 0.2263, 0.5], ["B", "4g", 0.2261, 0.6386, 0], ["O", "4g", 0.1275, 0.1392, 0], ["O", "4g", 0.153, 0.7314, 0], ["O", "4g", 0.1536, 0.5465, 0], ["O", "4h", 0.1192, 0.359, 0.5], ["O", "4h", 0.121, 0.9199, 0.5]], "relaxed_in": "r²SCAN+U (U = 1.7 eV on Mn)", "starting_structure": "a measured one from the Crystallography Open Database"}, "ground_state": {"method": "r²SCAN+U", "program": "our DFT code", "energy_above_hull_meV_per_atom": 0, "magnetic_order": "antiferromagnetic"}, "notes_on_the_results": {"notes": ["The remaining notes are on the crystal's structure and ground state.", "Its volume ends 6% larger than in the measured structure from which it began, which is beyond the usual error.", "In its magnetic order, a distortion shifts atoms by up to 0.06 Å, which is averaged out in the structure that is given.", "The electrons with a U may settle in several states, and this is the lowest that a search found in this cell."]}, "run_times": {"this_property": ["Our DFT code, r²SCAN+U single point with density of states (72 atoms, 45 k-points, 270-point k-mesh for the density of states, spin-polarised): 20 min on 16 vCPUs (AMD EPYC)."]}}